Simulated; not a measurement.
{"formula": "EuAg4In8", "space_group": "I4/mmm", "property": "magnetic moments under pressure", "method": {"name": "r²SCAN, from cells of slightly less and more volume with the shape and atoms relaxed, at 0 K", "program": "dft", "known_error": "In our tests of r²SCAN on three strongly magnetic metals, the net moment's fall with pressure was within 12% of the measured one in two of them, but three times too small in YFe₂, and in 29 crystals whose d ln m/d ln V was 1 or more, another meta-GGA found no magnetic order in half, and typically differed by a factor of two in the rest."}, "notes": ["The remaining notes are on the crystal's structure and ground state.", "r²SCAN puts Eu's filled 4f levels too high, which narrows the gap of a compound of divalent Eu or closes it, and its volume can be 5% too small.", "r²SCAN can choose the wrong magnetic order in a metal."], "caution": "The crystal's structure or ground state is in some doubt; see the notes after the results.", "values": {"log_moment_slope_with_log_volume": 0.0, "hydrostatic_bulk_modulus_GPa": 59.9}, "structure": {"cell": {"a": 10.027, "c": 5.876}, "sites": [["Eu", "2a", 0, 0, 0], ["Ag", "8f", 0.25, 0.25, 0.25], ["In", "8i", 0.3459, 0, 0], ["In", "8j", 0.2845, 0.5, 0]], "relaxed_in": "r²SCAN", "starting_structure": "a calculated one from the Materials Project"}, "ground_state": {"method": "r²SCAN", "program": "dft", "energy_above_hull_meV_per_atom": 27, "magnetic_order": "antiferromagnetic", "kind_of_order_is_decided_in_this_method": false}, "notes_on_the_results": {"notes": ["With 2% less and more volume (steps of 0.02 in ln V), and the shape and atoms relaxed, in the same magnetic order, the pressure changes by +1.27 and −1.13 GPa, which is a bulk modulus of 59.9 GPa. Each 1% of volume changes a by 0.31% and c by 0.38%.", "The integral of the spin density's size, which is 0.56 μB per atom, changes by −0.01% when squeezed and by +0.01% when stretched, so d ln m/d ln V is 0.00.", "The remaining notes are on the crystal's structure and ground state.", "The magnetic order is undecided, since the lowest states are too close to rank with confidence."]}, "run_times": {"this_property": ["r²SCAN relaxation in a fixed cell, 6 runs (26 atoms, 180 k-points, spin-polarised): from 80 s (2 steps) to 2.8 min (3 steps) on 16 vCPUs, summing to 12 min."]}}